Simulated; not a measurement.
{"material": "amorphous Ta₆₉Al₃₁ oxide", "family": "amorphous high-κ oxides", "design": {"base": "Ta", "second": "Al", "second_percent": 31, "third": null, "third_percent": 0, "fourth": null, "fourth_percent": 0, "nitrogen": 0}, "nominal_atomic_percent": {"Al": 9.72, "O": 68.65, "Ta": 21.63}, "method": "One cell of this glass, which learned potentials quenched from the melt and DFT then relaxed. One cell's values scatter about the glass's. Springs kept the hot anions from pairing. So fast a quench leaves more disorder than a real glass has, and the composition may really crystallise or unmix. VASP then calculated the cells in r²SCAN+rVV10 at one k-point, without spin. A cell counts as relaxed if no force is over 0.15 eV/Å. A learned potential proposes how the ions follow a strain or a field, and directions in which it slides are pinned. That can leave one cell's modulus a fifth too high. The moduli are Voigt's averages, an upper bound. Neighbours are counted within 1.32 times the cation's usual distance to its three nearest anions, and their means are over the cations. The mean bond length averages each kind of bond's median. The formation energy is from the elements' crystals and molecules, whose runs had their own cutoff and k-meshes, with no correction. The electrons' responses are plain r²SCAN's. The spectrum is of independent electrons on a finer mesh, with the empty bands raised by HSE06's shift. Tauc's line is fitted where α is 30,000 to 200,000 per cm, and no gap is given where it ends well below the cells' lowest transitions. The index is at 633 nm, from ε∞ in a finite field, with that spectrum's dispersion.", "check_against_measurements": {"summary": "Against measurements on dense films and bulk glasses of oxides and oxynitrides, this method's mean error, and its root-mean-square error in a change, were: density 1% low and 5% (45 cases); Young's modulus 18% low and 21% (29 cases); index 1% high and 3% (34 cases); dielectric constant κ 3% low and 37% (76 cases); Tauc gap 13% low and 23% (31 cases, and 1 with no value). Over amorphous materials of all sorts, they were 1% high and 2% for 50 bond lengths, and 1% high and 13% for 53 coordination numbers. No formation energy or thermal conductivity was compared.", "properties": {"density": {"bar": "met", "least_change_taken_as_resolved": "12%"}, "Young's modulus": {"bar": "missed, with an error in a change of 21% (23% among films), against a bar of 11% and 64% for predicting no change", "least_change_taken_as_resolved": "26%"}, "refractive index": {"bar": "missed, with an error in a change of 4.1% among films, against a bar of 3.5% and 19% for predicting no change", "least_change_taken_as_resolved": "7%"}, "dielectric constant κ": {"bar": "missed, with an error in a change of 37% (45% among films), against a bar of 15% and 90% for predicting no change", "least_change_taken_as_resolved": "57%"}, "Tauc gap": {"bar": "missed, with an error in a change of 23%, against a bar of 9% and 39% for predicting no change", "least_change_taken_as_resolved": "26%"}, "mean bond length": {"bar": "missed, with an error in a change of 2.7% among films, against a bar of 2% and 22% for predicting no change", "least_change_taken_as_resolved": "4%"}, "mean coordination number": {"bar": "missed, with an error in a change of 13% (15% among films), against a bar of 10% and 69% for predicting no change", "least_change_taken_as_resolved": "17%"}}}, "atoms_in_the_cell": {"Al": 10, "O": 70, "Ta": 22}, "density_g_per_cm3": 6.522, "youngs_modulus_gpa": 94.105, "mean_coordination": 5.062, "mean_bond_length_angstrom": 1.909, "formation_energy_ev_per_atom": -3.083, "static_dielectric_constant": 12.926, "refractive_index": 1.953, "tauc_gap_ev": 5.003, "bulk_modulus_gpa": 71.465, "shear_modulus_gpa": 36.744, "electronic_dielectric_constant": 3.685, "hse06_gap_between_levels_at_gamma_ev": 4.514, "failures": [], "structure_from_the_learned_potential": {"cubic_cell_side_angstrom": 11.121, "positions_angstrom": {"Al": [[6.56, 10.694, 7.408], [0.735, 0.979, 4.046], [7.887, 5.206, 2.676], [5.161, 1.946, 7.86], [1.507, 7.975, 10.926], [5.815, 3.377, 10.639], [0.792, 1.229, 7.161], [8.961, 0.033, 10.779], [3.892, 10.404, 9.108], [9.264, 5.816, 8.738]], "O": [[6.276, 5.154, 2.088], [8.942, 8.934, 5.061], [1.804, 6.99, 6.758], [3.673, 5.958, 2.655], [8.575, 3.617, 2.511], [10.075, 8.474, 2.529], [10.628, 3.503, 0.558], [6.524, 7.302, 6.388], [2.518, 0.157, 9.757], [1.86, 2.341, 3.392], [8.857, 1.36, 0.869], [2.744, 4.832, 7.965], [4.757, 4.851, 11.01], [6.639, 9.121, 8.286], [9.422, 1.26, 9.593], [8.568, 1.83, 4.789], [4.507, 6.504, 8.427], [0.523, 4.81, 2.582], [6.194, 7.677, 10.534], [5.365, 2.535, 0.979], [11.059, 6.081, 8.46], [2.902, 6.943, 10.667], [10.655, 1.856, 3.035], [5.5, 4.89, 6.379], [7.742, 5.515, 4.441], [9.823, 9.632, 10.983], [9.895, 4.058, 9.093], [5.069, 3.089, 9.125], [1.661, 1.436, 5.618], [10.754, 8.33, 6.854], [1.861, 9.296, 5.47], [8.572, 10.854, 2.949], [5.802, 10.566, 1.828], [4.548, 9.724, 10.574], [10.278, 1.805, 6.965], [6.752, 8.228, 3.706], [6.816, 1.58, 3.055], [6.75, 1.432, 7.213], [10.686, 11.033, 4.939], [3.343, 9.309, 7.86], [1.55, 10.789, 3.11], [7.771, 8.576, 1.313], [0.9, 1.367, 0.767], [4.115, 2.28, 6.51], [1.223, 2.399, 8.391], [4.144, 9.118, 3.748], [7.566, 3.558, 10.616], [8.463, 10.872, 7.014], [1.734, 4.601, 10.119], [0.532, 10.592, 7.432], [4.472, 3.16, 3.355], [9.169, 6.258, 1.96], [1.152, 8.477, 9.281], [5.083, 0.237, 8.333], [1.857, 9.342, 0.817], [3.023, 4.389, 5.211], [9.072, 6.932, 10.119], [5.89, 10.023, 5.889], [4.167, 0.872, 4.088], [1.465, 7.616, 3.089], [4.1, 7.181, 5.534], [7.4, 5.911, 8.483], [7.301, 10.639, 10.519], [2.68, 3.68, 1.268], [0.174, 7.163, 0.683], [9.175, 6.124, 6.883], [0.511, 4.515, 6.564], [8.022, 3.774, 6.778], [10.651, 6.457, 4.576], [3.586, 0.638, 1.355]], "Ta": [[9.284, 2.873, 10.561], [11.094, 6.332, 6.435], [9.456, 7.903, 0.493], [6.224, 7.377, 8.718], [6.177, 9.537, 0.322], [8.497, 1.984, 6.568], [3.753, 5.567, 6.409], [8.737, 1.822, 2.801], [5.125, 1.274, 2.433], [0.813, 4.197, 8.485], [9.965, 10.01, 6.243], [11.055, 6.539, 2.723], [4.482, 4.576, 1.991], [1.587, 8.847, 7.519], [7.368, 5.536, 6.218], [8.44, 9.102, 3.228], [5.474, 8.475, 5.023], [2.153, 0.037, 0.45], [1.047, 3.074, 1.786], [3.42, 5.444, 9.804], [2.275, 9.194, 3.721], [3.305, 2.395, 4.856]]}}, "structure_relaxed_by_dft": {"cubic_cell_side_angstrom": 11.099, "positions_angstrom": {"Al": [[6.538, 10.678, 7.397], [0.753, 0.981, 4.027], [7.875, 5.195, 2.67], [5.144, 1.954, 7.854], [1.517, 7.941, 10.907], [5.802, 3.399, 10.637], [0.825, 1.214, 7.158], [8.914, 0.051, 10.724], [3.877, 10.376, 9.107], [9.224, 5.788, 8.713]], "O": [[6.271, 5.152, 2.074], [8.954, 8.922, 5.051], [1.815, 6.949, 6.742], [3.685, 5.99, 2.687], [8.56, 3.608, 2.464], [10.079, 8.478, 2.493], [10.63, 3.52, 0.531], [6.519, 7.294, 6.391], [2.48, 0.124, 9.745], [1.883, 2.334, 3.376], [8.865, 1.355, 0.86], [2.72, 4.807, 7.964], [4.751, 4.848, 11.014], [6.636, 9.12, 8.285], [9.298, 1.3, 9.528], [8.583, 1.867, 4.8], [4.478, 6.493, 8.409], [0.535, 4.801, 2.579], [6.161, 7.652, 10.507], [5.385, 2.522, 0.977], [11.027, 6.067, 8.445], [2.906, 6.907, 10.675], [10.655, 1.881, 3.033], [5.448, 4.893, 6.364], [7.71, 5.458, 4.435], [9.805, 9.639, 10.913], [9.858, 4.042, 9.067], [5.068, 3.113, 9.112], [1.663, 1.432, 5.604], [10.758, 8.31, 6.826], [1.882, 9.269, 5.438], [8.588, 10.84, 2.952], [5.803, 10.547, 1.848], [4.51, 9.701, 10.58], [10.282, 1.738, 6.949], [6.76, 8.18, 3.688], [6.817, 1.579, 3.083], [6.718, 1.43, 7.187], [10.694, 11.0, 4.908], [3.376, 9.27, 7.844], [1.558, 10.786, 3.057], [7.767, 8.575, 1.291], [0.898, 1.366, 0.753], [4.089, 2.295, 6.523], [1.222, 2.38, 8.392], [4.161, 9.1, 3.703], [7.543, 3.632, 10.625], [8.438, 10.848, 6.999], [1.719, 4.586, 10.112], [0.574, 10.557, 7.415], [4.482, 3.156, 3.36], [9.136, 6.269, 1.97], [1.17, 8.437, 9.261], [5.058, 0.248, 8.334], [1.866, 9.29, 0.851], [2.989, 4.393, 5.17], [9.04, 6.932, 10.073], [5.878, 10.006, 5.875], [4.158, 0.863, 4.086], [1.459, 7.599, 3.092], [4.095, 7.186, 5.529], [7.36, 5.871, 8.473], [7.252, 10.627, 10.506], [2.694, 3.701, 1.283], [0.17, 7.137, 0.664], [9.139, 6.119, 6.869], [0.505, 4.494, 6.55], [8.003, 3.761, 6.815], [10.592, 6.43, 4.56], [3.596, 0.653, 1.334]], "Ta": [[9.233, 2.887, 10.571], [11.049, 6.306, 6.415], [9.446, 7.91, 0.465], [6.203, 7.364, 8.678], [6.155, 9.498, 0.339], [8.492, 1.965, 6.593], [3.683, 5.572, 6.394], [8.726, 1.814, 2.814], [5.127, 1.27, 2.436], [0.785, 4.179, 8.485], [9.973, 10.009, 6.239], [11.026, 6.528, 2.716], [4.468, 4.591, 2.008], [1.614, 8.812, 7.494], [7.32, 5.494, 6.215], [8.441, 9.078, 3.226], [5.474, 8.453, 5.008], [2.146, 0.017, 0.473], [1.044, 3.074, 1.775], [3.417, 5.415, 9.784], [2.29, 9.184, 3.68], [3.3, 2.4, 4.849]]}}, "run_times": ["melt and quench on the learned potential PET-MAD-S 1.6 (with VASP's single points, to correct its pressure), 6 runs (102 atoms): 3,590 to 8,979 s each on 4 vCPUs (AMD EPYC, Intel Xeon).", "r²SCAN+rVV10 relaxation in VASP, 6 runs (102 atoms): 355 to 2,613 s each on 16 vCPUs (AMD EPYC).", "r²SCAN response to a field in VASP, 4 runs (102 atoms): 1,293 to 3,980 s each on 16 vCPUs (AMD EPYC, Intel Xeon).", "r²SCAN response to a field in VASP (again, by damped steps, as the Born charges had missed their sum rule) (102 atoms): 3,971 s on 16 vCPUs (AMD EPYC).", "r²SCAN+rVV10 force constants in VASP, 4 runs (102 atoms): 529 to 843 s each on 16 vCPUs (AMD EPYC, Intel Xeon).", "r²SCAN+rVV10 elastic constants in VASP, 6 runs (102 atoms): 702 to 1,432 s each on 16 vCPUs (AMD EPYC, Intel Xeon).", "HSE06 levels in VASP, 4 runs (102 atoms): 190 to 333 s each on 16 vCPUs (AMD EPYC, Intel Xeon).", "r²SCAN optical spectrum in VASP, 4 runs (102 atoms): 507 to 961 s each on 16 vCPUs (AMD EPYC)."]}